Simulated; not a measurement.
{"series": "Core levels after adsorption of Hf(OiPr)4 on the close-packed faces of bare metals", "what_changes": "the metal", "about": "These values are gathered from the members' own records, and the series may have further members that aren't given here. A pair of members is compared in the methods that have both. The methods disagree on it if two put it in opposite orders, each by more than any stated margin, and it's otherwise too close to tell if one is within that margin. Signs are counted likewise. A percentage is null where the mean size is within the margin. Agreement between methods doesn't show that they're right.", "quantities": [{"quantity": "Hf 4f7/2 binding energy from the Fermi level, in eV", "methods_and_checks": ["Plane-wave PAW DFT in VASP 6.6.1, as the difference of total energies with and without a core hole, corrected on a surface for the hole's periodic images. Each functional takes the same structure, which r²SCAN+rVV10 in our DFT code relaxed, mostly from a learned potential's proposal. Each element's binding energies are tied to one measured line, so the functionals' agreement on their size shows little, and it's their changes between members that test them. The runs have a frozen core, and on our test molecules r²SCAN's 2p shifts of Al, Si, P and S were on average 6 to 7% larger than all-electron PySCF's, by up to 0.6 eV, and some metals' were off by as large a share or more. A small shift whose initial- and final-state parts nearly cancel can be off by a larger one. A member with unlike atoms of an element gives the sort that its note names. Unless the quantity names an element, that atom can be of another element from one member to the next, as the one that binds comes first. Outside metals each face has its own zero, its vacuum level, so a change of binding energy between faces includes that of their potentials, and spectra wouldn't show it as it stands. Members can differ in their site and coverage, and their own records have the known errors."], "members": [{"member": "bare Mo(110)", "note": "4f7/2 of Hf in Hf(OiPr)4, bonded to 4 O, and to Mo of the surface; its sort is unchecked against measurements", "r²SCAN": 15.31, "RPBE": 15.21, "PBEsol": 15.12}, {"member": "bare Ru(0001)", "note": "4f7/2 of Hf in Hf(OiPr)4, bonded to 4 O, and to Ru of the surface; its sort is unchecked against measurements", "r²SCAN": 15.12, "RPBE": 15.02, "PBEsol": 14.9}], "agreement": {"margin": 0.1, "all methods": {"on_each_member's_sign": {"agree": 2, "disagree": 0}, "on_each_pair's_order": {"agree": 1, "disagree": 0}}, "RPBE against r²SCAN": {"on_each_member's_sign": {"agree": 2, "disagree": 0}, "on_each_pair's_order": {"agree": 1, "disagree": 0}, "mean_difference": -0.1, "mean_absolute_difference_as_percent_of_the_mean_size": 0.7, "mean_absolute_difference_in_changes_between_members_as_percent_of_their_mean_size": 0.0}, "PBEsol against r²SCAN": {"on_each_member's_sign": {"agree": 2, "disagree": 0}, "on_each_pair's_order": {"agree": 1, "disagree": 0}, "mean_difference": -0.205, "mean_absolute_difference_as_percent_of_the_mean_size": 1.3, "mean_absolute_difference_in_changes_between_members_as_percent_of_their_mean_size": 15.8}}}, {"quantity": "shift from free Hf(OiPr)4's Hf bonded to 4 O, in eV", "methods_and_checks": ["Plane-wave PAW DFT in VASP 6.6.1, as the difference of total energies with and without a core hole, corrected on a surface for the hole's periodic images. Each functional takes the same structure, which r²SCAN+rVV10 in our DFT code relaxed, mostly from a learned potential's proposal. Each element's binding energies are tied to one measured line, so the functionals' agreement on their size shows little, and it's their changes between members that test them. The runs have a frozen core, and on our test molecules r²SCAN's 2p shifts of Al, Si, P and S were on average 6 to 7% larger than all-electron PySCF's, by up to 0.6 eV, and some metals' were off by as large a share or more. A small shift whose initial- and final-state parts nearly cancel can be off by a larger one. A member with unlike atoms of an element gives the sort that its note names. Unless the quantity names an element, that atom can be of another element from one member to the next, as the one that binds comes first. Outside metals each face has its own zero, its vacuum level, so a change of binding energy between faces includes that of their potentials, and spectra wouldn't show it as it stands. Members can differ in their site and coverage, and their own records have the known errors."], "members": [{"member": "bare Mo(110)", "note": "4f7/2 of Hf in Hf(OiPr)4, bonded to 4 O, and to Mo of the surface; counted from free Hf(OiPr)4's Hf bonded to 4 O; its sort is unchecked against measurements", "r²SCAN": -1.27, "RPBE": -1.26, "PBEsol": -1.04}, {"member": "bare Ru(0001)", "note": "4f7/2 of Hf in Hf(OiPr)4, bonded to 4 O, and to Ru of the surface; counted from free Hf(OiPr)4's Hf bonded to 4 O; its sort is unchecked against measurements", "r²SCAN": -1.04, "RPBE": -1.03, "PBEsol": -0.82}], "agreement": {"margin": 0.1, "all methods": {"on_each_member's_sign": {"agree": 2, "disagree": 0}, "on_each_pair's_order": {"agree": 1, "disagree": 0}}, "RPBE against r²SCAN": {"on_each_member's_sign": {"agree": 2, "disagree": 0}, "on_each_pair's_order": {"agree": 1, "disagree": 0}, "mean_difference": 0.01, "mean_absolute_difference_as_percent_of_the_mean_size": 0.9, "mean_absolute_difference_in_changes_between_members_as_percent_of_their_mean_size": 0.0}, "PBEsol against r²SCAN": {"on_each_member's_sign": {"agree": 2, "disagree": 0}, "on_each_pair's_order": {"agree": 1, "disagree": 0}, "mean_difference": 0.225, "mean_absolute_difference_as_percent_of_the_mean_size": 19.5, "mean_absolute_difference_in_changes_between_members_as_percent_of_their_mean_size": 4.3}}}, {"quantity": "O 1s binding energy from the Fermi level, in eV", "methods_and_checks": ["Plane-wave PAW DFT in VASP 6.6.1, as the difference of total energies with and without a core hole, corrected on a surface for the hole's periodic images. Each functional takes the same structure, which r²SCAN+rVV10 in our DFT code relaxed, mostly from a learned potential's proposal. Each element's binding energies are tied to one measured line, so the functionals' agreement on their size shows little, and it's their changes between members that test them. The runs have a frozen core, and on our test molecules r²SCAN's 2p shifts of Al, Si, P and S were on average 6 to 7% larger than all-electron PySCF's, by up to 0.6 eV, and some metals' were off by as large a share or more. A small shift whose initial- and final-state parts nearly cancel can be off by a larger one. A member with unlike atoms of an element gives the sort that its note names. Unless the quantity names an element, that atom can be of another element from one member to the next, as the one that binds comes first. Outside metals each face has its own zero, its vacuum level, so a change of binding energy between faces includes that of their potentials, and spectra wouldn't show it as it stands. Members can differ in their site and coverage, and their own records have the known errors."], "members": [{"member": "bare Mo(110)", "note": "1s of O in Hf(OiPr)4, bonded to C and Hf, and to Mo of the surface; its sort is unchecked against measurements", "r²SCAN": 531.36, "RPBE": 531.33, "PBEsol": 531.49}, {"member": "bare Ru(0001)", "note": "1s of O in Hf(OiPr)4, bonded to C and Hf, and to Ru of the surface; its sort is unchecked against measurements", "r²SCAN": 530.94, "RPBE": 530.92, "PBEsol": 531.08}], "agreement": {"margin": 0.1, "all methods": {"on_each_member's_sign": {"agree": 2, "disagree": 0}, "on_each_pair's_order": {"agree": 1, "disagree": 0}}, "RPBE against r²SCAN": {"on_each_member's_sign": {"agree": 2, "disagree": 0}, "on_each_pair's_order": {"agree": 1, "disagree": 0}, "mean_difference": -0.025, "mean_absolute_difference_as_percent_of_the_mean_size": 0.0, "mean_absolute_difference_in_changes_between_members_as_percent_of_their_mean_size": 2.4}, "PBEsol against r²SCAN": {"on_each_member's_sign": {"agree": 2, "disagree": 0}, "on_each_pair's_order": {"agree": 1, "disagree": 0}, "mean_difference": 0.135, "mean_absolute_difference_as_percent_of_the_mean_size": 0.0, "mean_absolute_difference_in_changes_between_members_as_percent_of_their_mean_size": 2.4}}}, {"quantity": "shift from free Hf(OiPr)4's O bonded to C and Hf, in eV", "methods_and_checks": ["Plane-wave PAW DFT in VASP 6.6.1, as the difference of total energies with and without a core hole, corrected on a surface for the hole's periodic images. Each functional takes the same structure, which r²SCAN+rVV10 in our DFT code relaxed, mostly from a learned potential's proposal. Each element's binding energies are tied to one measured line, so the functionals' agreement on their size shows little, and it's their changes between members that test them. The runs have a frozen core, and on our test molecules r²SCAN's 2p shifts of Al, Si, P and S were on average 6 to 7% larger than all-electron PySCF's, by up to 0.6 eV, and some metals' were off by as large a share or more. A small shift whose initial- and final-state parts nearly cancel can be off by a larger one. A member with unlike atoms of an element gives the sort that its note names. Unless the quantity names an element, that atom can be of another element from one member to the next, as the one that binds comes first. Outside metals each face has its own zero, its vacuum level, so a change of binding energy between faces includes that of their potentials, and spectra wouldn't show it as it stands. Members can differ in their site and coverage, and their own records have the known errors."], "members": [{"member": "bare Mo(110)", "note": "1s of O in Hf(OiPr)4, bonded to C and Hf, and to Mo of the surface; counted from free Hf(OiPr)4's O bonded to C and Hf; its sort is unchecked against measurements", "r²SCAN": -0.42, "RPBE": -0.49, "PBEsol": -0.3}, {"member": "bare Ru(0001)", "note": "1s of O in Hf(OiPr)4, bonded to C and Hf, and to Ru of the surface; counted from free Hf(OiPr)4's O bonded to C and Hf; its sort is unchecked against measurements", "r²SCAN": -0.42, "RPBE": -0.48, "PBEsol": -0.28}], "agreement": {"margin": 0.1, "all methods": {"on_each_member's_sign": {"agree": 2, "disagree": 0}, "on_each_pair's_order": {"agree": 0, "disagree": 0, "too_close_to_tell": 1}}, "RPBE against r²SCAN": {"on_each_member's_sign": {"agree": 2, "disagree": 0}, "on_each_pair's_order": {"agree": 0, "disagree": 0, "too_close_to_tell": 1}, "mean_difference": -0.065, "mean_absolute_difference_as_percent_of_the_mean_size": 15.5, "mean_absolute_difference_in_changes_between_members_as_percent_of_their_mean_size": null}, "PBEsol against r²SCAN": {"on_each_member's_sign": {"agree": 2, "disagree": 0}, "on_each_pair's_order": {"agree": 0, "disagree": 0, "too_close_to_tell": 1}, "mean_difference": 0.13, "mean_absolute_difference_as_percent_of_the_mean_size": 31.0, "mean_absolute_difference_in_changes_between_members_as_percent_of_their_mean_size": null}}}, {"quantity": "C 1s binding energy from the Fermi level, in eV", "methods_and_checks": ["Plane-wave PAW DFT in VASP 6.6.1, as the difference of total energies with and without a core hole, corrected on a surface for the hole's periodic images. Each functional takes the same structure, which r²SCAN+rVV10 in our DFT code relaxed, mostly from a learned potential's proposal. Each element's binding energies are tied to one measured line, so the functionals' agreement on their size shows little, and it's their changes between members that test them. The runs have a frozen core, and on our test molecules r²SCAN's 2p shifts of Al, Si, P and S were on average 6 to 7% larger than all-electron PySCF's, by up to 0.6 eV, and some metals' were off by as large a share or more. A small shift whose initial- and final-state parts nearly cancel can be off by a larger one. A member with unlike atoms of an element gives the sort that its note names. Unless the quantity names an element, that atom can be of another element from one member to the next, as the one that binds comes first. Outside metals each face has its own zero, its vacuum level, so a change of binding energy between faces includes that of their potentials, and spectra wouldn't show it as it stands. Members can differ in their site and coverage, and their own records have the known errors."], "members": [{"member": "bare Mo(110)", "note": "1s of C in Hf(OiPr)4, bonded to H, O and 2 C; its sort is unchecked against measurements", "r²SCAN": 286.39, "RPBE": 286.34, "PBEsol": 286.34}, {"member": "bare Ru(0001)", "note": "1s of C in Hf(OiPr)4, bonded to H, O and 2 C; the mean of 1 at 286.39 and 3 at 286.28 in r²SCAN; its own record has a doubt; its sort is unchecked against measurements", "r²SCAN": 286.3, "RPBE": 286.26, "PBEsol": 286.24}], "agreement": {"margin": 0.1, "all methods": {"on_each_member's_sign": {"agree": 2, "disagree": 0}, "on_each_pair's_order": {"agree": 0, "disagree": 0, "too_close_to_tell": 1}}, "RPBE against r²SCAN": {"on_each_member's_sign": {"agree": 2, "disagree": 0}, "on_each_pair's_order": {"agree": 0, "disagree": 0, "too_close_to_tell": 1}, "mean_difference": -0.045, "mean_absolute_difference_as_percent_of_the_mean_size": 0.0, "mean_absolute_difference_in_changes_between_members_as_percent_of_their_mean_size": null}, "PBEsol against r²SCAN": {"on_each_member's_sign": {"agree": 2, "disagree": 0}, "on_each_pair's_order": {"agree": 0, "disagree": 0, "too_close_to_tell": 1}, "mean_difference": -0.055, "mean_absolute_difference_as_percent_of_the_mean_size": 0.0, "mean_absolute_difference_in_changes_between_members_as_percent_of_their_mean_size": null}}}, {"quantity": "shift from free Hf(OiPr)4's C bonded to H, O and 2 C, in eV", "methods_and_checks": ["Plane-wave PAW DFT in VASP 6.6.1, as the difference of total energies with and without a core hole, corrected on a surface for the hole's periodic images. Each functional takes the same structure, which r²SCAN+rVV10 in our DFT code relaxed, mostly from a learned potential's proposal. Each element's binding energies are tied to one measured line, so the functionals' agreement on their size shows little, and it's their changes between members that test them. The runs have a frozen core, and on our test molecules r²SCAN's 2p shifts of Al, Si, P and S were on average 6 to 7% larger than all-electron PySCF's, by up to 0.6 eV, and some metals' were off by as large a share or more. A small shift whose initial- and final-state parts nearly cancel can be off by a larger one. A member with unlike atoms of an element gives the sort that its note names. Unless the quantity names an element, that atom can be of another element from one member to the next, as the one that binds comes first. Outside metals each face has its own zero, its vacuum level, so a change of binding energy between faces includes that of their potentials, and spectra wouldn't show it as it stands. Members can differ in their site and coverage, and their own records have the known errors."], "members": [{"member": "bare Mo(110)", "note": "1s of C in Hf(OiPr)4, bonded to H, O and 2 C; counted from free Hf(OiPr)4's C bonded to H, O and 2 C; its sort is unchecked against measurements", "r²SCAN": -0.75, "RPBE": -0.88, "PBEsol": -0.74}, {"member": "bare Ru(0001)", "note": "1s of C in Hf(OiPr)4, bonded to H, O and 2 C; the mean of 1 at -0.33 and 3 at -0.46 in r²SCAN; counted from free Hf(OiPr)4's C bonded to H, O and 2 C; its own record has a doubt; its sort is unchecked against measurements", "r²SCAN": -0.43, "RPBE": -0.54, "PBEsol": -0.41}], "agreement": {"margin": 0.1, "all methods": {"on_each_member's_sign": {"agree": 2, "disagree": 0}, "on_each_pair's_order": {"agree": 1, "disagree": 0}}, "RPBE against r²SCAN": {"on_each_member's_sign": {"agree": 2, "disagree": 0}, "on_each_pair's_order": {"agree": 1, "disagree": 0}, "mean_difference": -0.12, "mean_absolute_difference_as_percent_of_the_mean_size": 20.3, "mean_absolute_difference_in_changes_between_members_as_percent_of_their_mean_size": 6.2}, "PBEsol against r²SCAN": {"on_each_member's_sign": {"agree": 2, "disagree": 0}, "on_each_pair's_order": {"agree": 1, "disagree": 0}, "mean_difference": 0.015, "mean_absolute_difference_as_percent_of_the_mean_size": 2.5, "mean_absolute_difference_in_changes_between_members_as_percent_of_their_mean_size": 3.1}}}, {"quantity": "shift from free Hf(OiPr)4's C bonded to 3 H and C, in eV", "methods_and_checks": ["Plane-wave PAW DFT in VASP 6.6.1, as the difference of total energies with and without a core hole, corrected on a surface for the hole's periodic images. Each functional takes the same structure, which r²SCAN+rVV10 in our DFT code relaxed, mostly from a learned potential's proposal. Each element's binding energies are tied to one measured line, so the functionals' agreement on their size shows little, and it's their changes between members that test them. The runs have a frozen core, and on our test molecules r²SCAN's 2p shifts of Al, Si, P and S were on average 6 to 7% larger than all-electron PySCF's, by up to 0.6 eV, and some metals' were off by as large a share or more. A small shift whose initial- and final-state parts nearly cancel can be off by a larger one. A member with unlike atoms of an element gives the sort that its note names. Unless the quantity names an element, that atom can be of another element from one member to the next, as the one that binds comes first. Outside metals each face has its own zero, its vacuum level, so a change of binding energy between faces includes that of their potentials, and spectra wouldn't show it as it stands. Members can differ in their site and coverage, and their own records have the known errors."], "members": [{"member": "bare Mo(110)", "note": "1s of C in Hf(OiPr)4, bonded to 3 H and C; counted from free Hf(OiPr)4's C bonded to 3 H and C; its sort is unchecked against measurements", "r²SCAN": -0.66, "RPBE": -0.79, "PBEsol": -0.65}, {"member": "bare Ru(0001)", "note": "1s of C in Hf(OiPr)4, bonded to 3 H and C; counted from free Hf(OiPr)4's C bonded to 3 H and C; its sort is unchecked against measurements", "r²SCAN": -0.63, "RPBE": -0.76, "PBEsol": -0.63}], "agreement": {"margin": 0.1, "all methods": {"on_each_member's_sign": {"agree": 2, "disagree": 0}, "on_each_pair's_order": {"agree": 0, "disagree": 0, "too_close_to_tell": 1}}, "RPBE against r²SCAN": {"on_each_member's_sign": {"agree": 2, "disagree": 0}, "on_each_pair's_order": {"agree": 0, "disagree": 0, "too_close_to_tell": 1}, "mean_difference": -0.13, "mean_absolute_difference_as_percent_of_the_mean_size": 20.2, "mean_absolute_difference_in_changes_between_members_as_percent_of_their_mean_size": null}, "PBEsol against r²SCAN": {"on_each_member's_sign": {"agree": 2, "disagree": 0}, "on_each_pair's_order": {"agree": 0, "disagree": 0, "too_close_to_tell": 1}, "mean_difference": 0.005, "mean_absolute_difference_as_percent_of_the_mean_size": 0.8, "mean_absolute_difference_in_changes_between_members_as_percent_of_their_mean_size": null}}}, {"quantity": "shift from the substrate's own line, of a surface atom that the species has changed, in eV", "methods_and_checks": ["Plane-wave PAW DFT in VASP 6.6.1, as the difference of total energies with and without a core hole, corrected on a surface for the hole's periodic images. Each functional takes the same structure, which r²SCAN+rVV10 in our DFT code relaxed, mostly from a learned potential's proposal. Each element's binding energies are tied to one measured line, so the functionals' agreement on their size shows little, and it's their changes between members that test them. The runs have a frozen core, and on our test molecules r²SCAN's 2p shifts of Al, Si, P and S were on average 6 to 7% larger than all-electron PySCF's, by up to 0.6 eV, and some metals' were off by as large a share or more. A small shift whose initial- and final-state parts nearly cancel can be off by a larger one. A member with unlike atoms of an element gives the sort that its note names. Unless the quantity names an element, that atom can be of another element from one member to the next, as the one that binds comes first. Outside metals each face has its own zero, its vacuum level, so a change of binding energy between faces includes that of their potentials, and spectra wouldn't show it as it stands. Members can differ in their site and coverage, and their own records have the known errors."], "members": [{"member": "bare Mo(110)", "note": "3d5/2 of surface Mo bonded to 10 Mo, and to O of the species; its sort is unchecked against measurements", "r²SCAN": 0.01, "RPBE": -0.02, "PBEsol": -0.01}, {"member": "bare Ru(0001)", "note": "3d5/2 of surface Ru bonded to 9 Ru, and to O of the species; its sort is unchecked against measurements", "r²SCAN": -0.16, "RPBE": -0.15, "PBEsol": -0.12}], "agreement": {"margin": 0.1, "all methods": {"on_each_member's_sign": {"agree": 1, "disagree": 0, "too_close_to_tell": 1}, "on_each_pair's_order": {"agree": 1, "disagree": 0}}, "RPBE against r²SCAN": {"on_each_member's_sign": {"agree": 1, "disagree": 0, "too_close_to_tell": 1}, "on_each_pair's_order": {"agree": 1, "disagree": 0}, "mean_difference": -0.01, "mean_absolute_difference_as_percent_of_the_mean_size": null, "mean_absolute_difference_in_changes_between_members_as_percent_of_their_mean_size": 23.5}, "PBEsol against r²SCAN": {"on_each_member's_sign": {"agree": 1, "disagree": 0, "too_close_to_tell": 1}, "on_each_pair's_order": {"agree": 1, "disagree": 0}, "mean_difference": 0.01, "mean_absolute_difference_as_percent_of_the_mean_size": null, "mean_absolute_difference_in_changes_between_members_as_percent_of_their_mean_size": 35.3}}}]}